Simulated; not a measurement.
{"formula": "Cu2HgGeS4", "space_group": "I-42m", "property": "orbital make-up of the electronic states", "method": {"name": "r²SCAN, with Löwdin's projections of the states", "program": "our DFT code", "known_error": "In our tests on 61 crystals, our DFT code and VASP agreed within 0.05 eV on a centre and 1 point on a share nine times in ten, but another choice of orbitals often changes a share by 10 to 60% of itself, and typically moves a centre by 0.1 eV, or by 0.3 for an early metal's d and 0.7 for a metal's p."}, "notes": ["Our DFT code projects the states on free atoms' orbitals, made orthogonal by Löwdin's method, and our own script averages over energy, so counts and shares are approximate.", "A shell's centre is the mean energy of the middle 80% of its filled states, over all its element's atoms, and its marks are the means around their 10% and 90% points. Its count includes its share of the bonds, so a formally empty shell has one too.", "Energies are from the valence-band top, and states are counted down to −12 eV, or −17 for Hg 5d, Ge 4s, Ge 4p and S 3p. A shell may have gaps between its marks, so its centre is a mean and needn't be a level. Weight in a distant band can pull a mark far out, and the centre too.", "The shares of the highest filled and the lowest empty state are means over any states that are degenerate with them. Those within 0.3 eV can differ, since a flatter band nearby can outweigh that state.", "These states are calculated without spin–orbit coupling, which would split Hg 5d.", "The remaining notes are on the crystal's structure and ground state.", "The ground state's two gaps alone don't show whether spin–orbit coupling has inverted the bands.", "r²SCAN puts Cu's and Ag's filled d levels too high, so such a compound's gap is typically 0.6 to 1.1 eV too narrow, and can close."], "caution": "Some of these results are doubtful; see the notes after them.", "values": {"filled_shells": {"Cu 3d": {"electrons_per_atom": 9.7, "centre_eV": -1.87, "lower_mark_eV": -3.9, "upper_mark_eV": -0.7}, "Hg 5d": {"electrons_per_atom": 10.0, "centre_eV": -7.36, "lower_mark_eV": -7.7, "upper_mark_eV": -5.6}, "Ge 4s": {"electrons_per_atom": 1.3, "centre_eV": -10.9, "lower_mark_eV": -15.3, "upper_mark_eV": -5.4}, "Ge 4p": {"electrons_per_atom": 2.2, "centre_eV": null, "lower_mark_eV": null, "upper_mark_eV": -2.5}, "S 3p": {"electrons_per_atom": 4.8, "centre_eV": -4.14, "lower_mark_eV": -7.1, "upper_mark_eV": -1.0}}, "shares_within_0.3_eV_of_the_valence_band_top_percent": {"Cu 3d": 49, "S 3p": 45, "Hg 5d": 1, "Ge 4p": 1, "the rest": 3}, "shares_within_0.3_eV_of_the_conduction_band_bottom_percent": {"S 3p": 28, "Ge 4s": 9, "Cu 3d": 9, "Hg 5d": 1, "the rest": 54}, "shares_of_the_highest_filled_state_percent": {"S 3p": 49, "Cu 3d": 45, "Hg 5d": 2, "the rest": 4}, "shares_of_the_lowest_empty_state_percent": {"S 3p": 19, "Ge 4s": 11, "Cu 3d": 5, "the rest": 65}}, "structure": {"cell": {"a": 5.507, "c": 10.494}, "sites": [["Cu", "4d", 0, 0.5, 0.25], ["Hg", "2a", 0, 0, 0], ["Ge", "2b", 0, 0, 0.5], ["S", "8i", 0.2251, 0.2251, 0.365]], "relaxed_in": "r²SCAN", "starting_structure": "a measured one from the Crystallography Open Database"}, "ground_state": {"method": "r²SCAN", "program": "our DFT code", "energy_above_hull_meV_per_atom": 0, "magnetic_order": "none"}, "notes_on_the_results": {"notes": ["Part of Ge 4p lies far down, among the s bands, which pull its lower mark down to −14.1 eV, and can pull its centre too, which comes out at −7.34 eV, so neither is given as a value.", "The rest of the states lies in shells that aren't named, such as most elements' outer s, or in no orbital, as between the atoms. At the conduction-band bottom it is so large that the named shells are a poor description. Most metals' empty p shells aren't projected on, so their neighbours' counts and shares take in part of that weight."]}, "run_times": {"this_property": ["Our DFT code, r²SCAN single point with density of states (8 atoms, 6×6×6 k-mesh, 12×12×12 k-mesh for the density of states): 18 s on 16 vCPUs (AMD EPYC)."]}}